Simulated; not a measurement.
{"material": "amorphous Ag₂₂In₇Se₇₁", "nominal_atomic_percent": {"Ag": 22.0, "In": 7.0, "Se": 71.0}, "how_its_cells_were_made": "The learned potential PET-MAD-S 1.6 cooled 6 melts of about 100 atoms (starting temperature 800 to 900 K) at 6.4 to 6.9 K/ps, under 1 GPa and with its pressure corrected to DFT's, to 45% of their starting temperature, and then to 300 K in a few ps. VASP, in r²SCAN+rVV10 without spin, then relaxed each glass's atoms and volume at 0 K. The melts were cooled under a load, which was chosen to bring six trial glasses near their measured densities. So fast a quench leaves more disorder than a real glass has, and the composition may really crystallise or unmix.", "cell": "Number 1 of 6. One cell's values scatter about the glass's.", "atoms_in_the_cell": {"Ag": 21, "In": 7, "Se": 69}, "structure": {"method": "A learned potential's quench, last relaxed in r²SCAN+rVV10 by our DFT code.", "cubic_cell_side_angstrom": 13.634, "positions_angstrom": {"Ag": [[10.82, 9.2, 5.47], [0.5, 8.61, 7.88], [8.64, 12.87, 9.17], [4.96, 11.74, 9.97], [6.17, 2.58, 8.32], [4.81, 1.05, 13.27], [4.04, 4.62, 11.22], [6.11, 6.66, 8.99], [12.74, 1.57, 9.24], [10.81, 11.24, 7.81], [1.27, 5.14, 10.39], [10.37, 9.14, 11.36], [11.55, 7.15, 13.56], [11.61, 5.22, 3.53], [0.94, 6.26, 4.12], [7.83, 10.12, 10.24], [0.6, 3.72, 13.27], [5.43, 5.82, 2.68], [9.91, 5.23, 9.44], [0.66, 11.31, 0.93], [9.29, 13.19, 6.34]], "In": [[2.94, 0.7, 7.19], [4.02, 4.23, 5.15], [7.92, 3.57, 4.05], [0.39, 12.16, 5.21], [0.24, 3.18, 5.81], [3.24, 10.05, 6.24], [11.75, 10.5, 2.77]], "Se": [[7.34, 6.84, 12.6], [6.62, 3.84, 11.32], [5.04, 6.67, 5.43], [0.67, 10.27, 3.31], [5.47, 3.29, 3.19], [0.44, 8.84, 11.73], [11.41, 11.91, 5.05], [2.93, 1.03, 1.29], [6.72, 12.73, 1.79], [3.89, 11.14, 0.44], [4.48, 9.4, 8.51], [6.14, 8.19, 11.12], [8.62, 10.38, 6.27], [12.59, 6.15, 11.15], [7.41, 1.5, 10.46], [3.04, 7.86, 4.81], [13.11, 7.92, 5.52], [1.44, 13.53, 13.5], [0.27, 0.9, 7.0], [1.44, 10.9, 11.12], [3.09, 4.24, 0.06], [9.84, 7.15, 3.88], [10.11, 7.5, 7.89], [11.62, 8.93, 8.99], [9.5, 6.7, 11.74], [6.43, 3.25, 13.59], [1.79, 3.82, 3.86], [10.27, 13.05, 11.16], [8.75, 1.06, 4.18], [3.4, 5.88, 9.0], [12.09, 12.31, 9.88], [10.25, 3.28, 6.67], [13.12, 5.55, 1.33], [2.74, 13.35, 9.63], [7.61, 4.75, 8.1], [6.79, 9.2, 3.25], [10.4, 1.34, 7.93], [5.74, 0.43, 7.0], [8.61, 2.72, 0.64], [10.8, 12.35, 1.16], [9.13, 4.65, 1.94], [2.63, 8.1, 9.38], [8.05, 10.75, 2.04], [10.88, 2.97, 10.51], [0.93, 2.53, 10.88], [7.86, 8.87, 7.95], [7.86, 5.57, 5.84], [3.19, 1.71, 10.81], [6.56, 12.09, 7.91], [1.24, 7.18, 1.47], [1.24, 11.16, 7.44], [11.52, 2.85, 4.66], [12.01, 0.54, 2.02], [10.28, 8.44, 1.94], [3.63, 10.32, 11.88], [6.7, 13.52, 3.98], [4.12, 11.71, 4.41], [5.51, 8.12, 1.55], [2.71, 6.54, 13.3], [11.76, 4.19, 12.29], [9.07, 11.22, 12.14], [12.52, 9.75, 13.2], [0.16, 5.03, 7.66], [3.73, 3.22, 7.51], [12.01, 6.03, 6.5], [6.28, 13.44, 11.6], [3.46, 9.29, 1.9], [2.67, 13.54, 4.64], [13.08, 1.18, 0.04]]}}, "density": {"method": "The volume that VASP's r²SCAN+rVV10 gave after the learned potential's quench.", "known_error": "It was about 4% under the measured density in 32 chalcogenide glasses and films.", "g_per_cm3": 5.58}, "thermal_conductivity": {"method": "Calculated by the harmonic theory of Allen and Feldman, in r²SCAN+rVV10 without spin, by our plane-wave PAW DFT code. That relaxed the cell's atoms again at its volume, to 0.003 eV/Å, and found its force constants by perturbation theory, at 420 eV and Γ. They were interpolated to 4×4×4 wavevectors. The long-ranged forces of the Born charges are left out in this cell, where the filled and empty levels at that k-point, which may be a defect's, lie within 0.5 eV, and the levels there are smeared by 0.05 eV. A mode's diffusivity sums its couplings to the others by the heat flux, and we gave that sum's delta function a Gaussian's standard deviation of 0.35 meV, which is four spacings of the lower half of the modes. The modes have Bose–Einstein statistics, and the structure is frozen at every temperature. Anharmonicity, the long free paths of sound waves, any electrons' heat and a film's interfaces are left out.", "known_error": "It usually reads low, and it failed its check on changes. For about 35 chalcogenide glasses and films at room temperature, it gave a median of about 0.75 of the measured value, and 0.6 to 1.15 for eight in ten. Most bulk selenides read about 0.7, as did Ge₂Sb₂Te₅, the best-measured film, while one laboratory's films and two Te-rich glasses mostly read high. It followed the changes among bulk Ge–Ga–Se glasses, but among like tellurides it did worse than assuming none. Other temperatures are unchecked, and many such glasses soften or crystallise below 600 K.", "at_300_k_w_per_m_k": 0.168, "along_x_y_and_z_at_300_k_w_per_m_k": [0.166, 0.189, 0.148], "by_temperature_w_per_m_k": {"100 K": 0.155, "150 K": 0.162, "200 K": 0.165, "250 K": 0.167, "300 K": 0.168, "400 K": 0.169, "500 K": 0.169, "600 K": 0.169}}, "run_times": ["r²SCAN+rVV10 relaxation, perturbation theory and Allen–Feldman sums in our DFT code (97 atoms): 2,528 s on 16 vCPUs (AMD EPYC)."]}